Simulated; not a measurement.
{"formula": "Ta3P6TeO24", "space_group": "R3", "property": "Raman spectrum", "method": {"name": "harmonic modes at Γ, from force constants by displacements in r²SCAN", "program": "The DFT code, with our own scripts for the modes and their symmetries", "known_error": "In our tests on 11 magnets with a gap, ten of them with a U, half of 62 measured Raman lines were met within 1.2%, and nine in ten within 3.8%."}, "notes": ["Only a few kinds of bond are examined in naming a mode's motion, so it may also stretch others.", "The lines' areas aren't calculated.", "Scattering by magnons is left out.", "The values leave out spin–orbit coupling.", "The remaining notes are on the crystal's structure and ground state.", "The magnetic orders were compared without spin–orbit coupling, which is strong on Ta, and can change which is lowest.", "r²SCAN can choose the wrong magnetic order, or give one to a crystal that really has none."], "caution": "Some of these results are doubtful; see the notes after them.", "structure": {"cell": {"a": 8.737, "c": 22.33}, "sites": [["Ta", "3a", 0, 0, 0], ["Ta", "3a", 0, 0, 0.2149], ["Ta", "3a", 0, 0, 0.4973], ["P", "9b", -0.0028, 0.7161, 0.6065], ["P", "9b", 0.0158, 0.2831, 0.1053], ["Te", "3a", 0, 0, 0.7129], ["O", "9b", 0.0199, 0.1893, 0.163], ["O", "9b", 0.0134, 0.8234, 0.5499], ["O", "9b", 0.0723, 0.2157, 0.0514], ["O", "9b", 0.0759, 0.2419, 0.7649], ["O", "9b", 0.1459, 0.6701, 0.9298], ["O", "9b", 0.156, 0.4799, 0.114], ["O", "9b", 0.1863, 0.7382, 0.3249], ["O", "9b", 0.1747, 0.7301, 0.6192]], "relaxed_in": "r²SCAN", "starting_structure": "a guess, made by putting other elements into another crystal's structure, and relaxing or resizing it with learned potentials"}, "values": {"lines_allowed_by_symmetry": 66, "strongest_line_cm-1": null, "strongest_line_percent_of_area": null, "strongest_line_efficiency_1e-9_per_cm_per_sr": null, "total_efficiency_1e-9_per_cm_per_sr": null, "lines": [{"frequency_cm-1": 59, "symmetry": "E", "kinetic_energy_and_motion": "O 87%; turns PO₄ groups"}, {"frequency_cm-1": 67, "symmetry": "A", "kinetic_energy_and_motion": "O 79%"}, {"frequency_cm-1": 83, "symmetry": "E", "kinetic_energy_and_motion": "O 54%, Ta 42%"}, {"frequency_cm-1": 102, "symmetry": "A", "kinetic_energy_and_motion": "Ta 48%, Te 23%, O 23%"}, {"frequency_cm-1": 105, "symmetry": "E", "kinetic_energy_and_motion": "O 52%, Ta 22%, Te 21%"}, {"frequency_cm-1": 114, "symmetry": "A", "kinetic_energy_and_motion": "Ta 45%, O 28%, P 17%"}, {"frequency_cm-1": 121, "symmetry": "E", "kinetic_energy_and_motion": "O 48%, Te 32%"}, {"frequency_cm-1": 128, "symmetry": "A", "kinetic_energy_and_motion": "O 76%, P 16%"}, {"frequency_cm-1": 135, "symmetry": "E", "kinetic_energy_and_motion": "O 54%, Ta 28%"}, {"frequency_cm-1": 140, "symmetry": "E", "kinetic_energy_and_motion": "O 70%, Ta 15%"}, {"frequency_cm-1": 153, "symmetry": "A", "kinetic_energy_and_motion": "O 70%, Ta 21%; turns PO₄ groups"}, {"frequency_cm-1": 165, "symmetry": "A", "kinetic_energy_and_motion": "O 77%; turns PO₄ groups"}, {"frequency_cm-1": 170, "symmetry": "E", "kinetic_energy_and_motion": "O 68%, P 17%; shifts PO₄ groups"}, {"frequency_cm-1": 177, "symmetry": "A", "kinetic_energy_and_motion": "O 87%; turns PO₄ groups"}, {"frequency_cm-1": 184, "symmetry": "E", "kinetic_energy_and_motion": "O 71%, Ta 18%"}, {"frequency_cm-1": 197, "symmetry": "A", "kinetic_energy_and_motion": "O 79%"}, {"frequency_cm-1": 204, "symmetry": "E", "kinetic_energy_and_motion": "O 73%, Ta 15%"}, {"frequency_cm-1": 217, "symmetry": "A", "kinetic_energy_and_motion": "O 57%, Ta 31%"}, {"frequency_cm-1": 219, "symmetry": "E", "kinetic_energy_and_motion": "O 68%, Ta 25%"}, {"frequency_cm-1": 226, "symmetry": "A", "kinetic_energy_and_motion": "O 66%, Ta 26%"}, {"frequency_cm-1": 232, "symmetry": "A", "kinetic_energy_and_motion": "O 76%; turns PO₄ groups"}, {"frequency_cm-1": 265, "symmetry": "E", "kinetic_energy_and_motion": "O 77%"}, {"frequency_cm-1": 271, "symmetry": "A", "kinetic_energy_and_motion": "O 78%"}, {"frequency_cm-1": 271, "symmetry": "E", "kinetic_energy_and_motion": "O 78%"}, {"frequency_cm-1": 285, "symmetry": "E", "kinetic_energy_and_motion": "O 82%"}, {"frequency_cm-1": 297, "symmetry": "E", "kinetic_energy_and_motion": "O 83%"}, {"frequency_cm-1": 301, "symmetry": "A", "kinetic_energy_and_motion": "O 80%; shifts PO₄ groups"}, {"frequency_cm-1": 317, "symmetry": "A", "kinetic_energy_and_motion": "O 86%"}, {"frequency_cm-1": 327, "symmetry": "E", "kinetic_energy_and_motion": "O 84%"}, {"frequency_cm-1": 342, "symmetry": "A", "kinetic_energy_and_motion": "O 85%; shifts PO₄ groups"}, {"frequency_cm-1": 369, "symmetry": "E", "kinetic_energy_and_motion": "O 96%; bends PO₄ groups"}, {"frequency_cm-1": 396, "symmetry": "E", "kinetic_energy_and_motion": "O 95%; bends PO₄ groups"}, {"frequency_cm-1": 408, "symmetry": "A", "kinetic_energy_and_motion": "O 97%; bends PO₄ groups"}, {"frequency_cm-1": 411, "symmetry": "E", "kinetic_energy_and_motion": "O 96%; bends PO₄ groups"}, {"frequency_cm-1": 415, "symmetry": "A", "kinetic_energy_and_motion": "O 91%; bends PO₄ groups"}, {"frequency_cm-1": 424, "symmetry": "A", "kinetic_energy_and_motion": "O 97%; bends PO₄ groups"}, {"frequency_cm-1": 427, "symmetry": "E", "kinetic_energy_and_motion": "O 96%; bends PO₄ groups"}, {"frequency_cm-1": 432, "symmetry": "A", "kinetic_energy_and_motion": "O 95%; bends PO₄ groups"}, {"frequency_cm-1": 538, "symmetry": "E", "kinetic_energy_and_motion": "O 57%, P 42%; bends PO₄ groups"}, {"frequency_cm-1": 544, "symmetry": "A", "kinetic_energy_and_motion": "O 60%, P 37%; bends PO₄ groups"}, {"frequency_cm-1": 556, "symmetry": "A", "kinetic_energy_and_motion": "O 63%, P 36%; bends PO₄ groups"}, {"frequency_cm-1": 557, "symmetry": "E", "kinetic_energy_and_motion": "O 59%, P 40%; bends PO₄ groups"}, {"frequency_cm-1": 566, "symmetry": "E", "kinetic_energy_and_motion": "O 63%, P 35%; bends PO₄ groups"}, {"frequency_cm-1": 578, "symmetry": "E", "kinetic_energy_and_motion": "O 63%, P 32%; bends PO₄ groups"}, {"frequency_cm-1": 580, "symmetry": "A", "kinetic_energy_and_motion": "O 62%, P 37%; bends PO₄ groups"}, {"frequency_cm-1": 584, "symmetry": "A", "kinetic_energy_and_motion": "O 59%, P 38%; bends PO₄ groups"}, {"frequency_cm-1": 615, "symmetry": "E", "kinetic_energy_and_motion": "O 61%, P 37%; bends PO₄ groups"}, {"frequency_cm-1": 623, "symmetry": "A", "kinetic_energy_and_motion": "O 58%, P 42%; bends PO₄ groups"}, {"frequency_cm-1": 642, "symmetry": "E", "kinetic_energy_and_motion": "O 62%, P 34%; bends PO₄ groups"}, {"frequency_cm-1": 649, "symmetry": "A", "kinetic_energy_and_motion": "O 63%, P 33%; bends PO₄ groups"}, {"frequency_cm-1": 937, "symmetry": "E", "kinetic_energy_and_motion": "O 61%, P 39%; stretches P–O antisymmetrically"}, {"frequency_cm-1": 956, "symmetry": "E", "kinetic_energy_and_motion": "O 68%, P 32%; stretches P–O antisymmetrically"}, {"frequency_cm-1": 958, "symmetry": "E", "kinetic_energy_and_motion": "O 58%, P 42%; stretches P–O antisymmetrically"}, {"frequency_cm-1": 967, "symmetry": "A", "kinetic_energy_and_motion": "O 62%, P 38%; stretches P–O antisymmetrically"}, {"frequency_cm-1": 972, "symmetry": "A", "kinetic_energy_and_motion": "O 60%, P 40%; stretches P–O antisymmetrically"}, {"frequency_cm-1": 982, "symmetry": "E", "kinetic_energy_and_motion": "O 68%, P 32%; stretches P–O antisymmetrically"}, {"frequency_cm-1": 1017, "symmetry": "A", "kinetic_energy_and_motion": "O 63%, P 36%; stretches P–O antisymmetrically"}, {"frequency_cm-1": 1021, "symmetry": "E", "kinetic_energy_and_motion": "O 63%, P 36%; stretches P–O antisymmetrically"}, {"frequency_cm-1": 1027, "symmetry": "A", "kinetic_energy_and_motion": "O 68%, P 32%; stretches P–O antisymmetrically"}, {"frequency_cm-1": 1059, "symmetry": "E", "kinetic_energy_and_motion": "O 95%; stretches P–O"}, {"frequency_cm-1": 1063, "symmetry": "A", "kinetic_energy_and_motion": "O 93%; stretches P–O"}, {"frequency_cm-1": 1067, "symmetry": "E", "kinetic_energy_and_motion": "O 82%, P 18%; stretches P–O"}, {"frequency_cm-1": 1073, "symmetry": "E", "kinetic_energy_and_motion": "O 76%, P 24%; stretches P–O"}, {"frequency_cm-1": 1099, "symmetry": "A", "kinetic_energy_and_motion": "O 95%; stretches P–O"}, {"frequency_cm-1": 1132, "symmetry": "A", "kinetic_energy_and_motion": "O 71%, P 29%; stretches P–O antisymmetrically"}, {"frequency_cm-1": 1206, "symmetry": "A", "kinetic_energy_and_motion": "O 66%, P 34%; stretches P–O antisymmetrically"}], "optical_modes_by_where_symmetry_allows_them": {"Raman and infrared": "33A + 33E"}}, "ground_state": {"method": "r²SCAN", "program": "dft", "energy_above_hull_meV_per_atom": 23, "magnetic_order": "ferromagnetic"}, "notes_on_the_results": {"notes": ["Those differ slightly, which adds to the error of any difference between the runs, and can by itself fail a check.", "No program here can calculate the response to a field of this crystal in r²SCAN.", "A separate calculation of its harmonic spectrum, by frozen waves, found no imaginary mode at its own wavevectors.", "The remaining notes are on the crystal's structure and ground state.", "Without a U, the gap in r²SCAN of a compound with moments on an open d shell can be several times too narrow."]}, "run_times": {"this_property": ["r²SCAN finite-difference Γ-point phonons with their ground state (34 atoms, 98 k-points, spin-polarised): 1.8 h on 16 vCPUs (Intel Xeon).", "r²SCAN finite-difference Γ-point phonons with their ground state (34 atoms, 7×7×7 k-mesh, spin-polarised): 8.3 h on 16 vCPUs (Intel Xeon).", "Together these used 163 vCPU-hours."]}}